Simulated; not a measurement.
{"reaction": "YCp3(NH2Me) → YCp3 + MeNH2", "what": "Loss of NH2Me from tris(cyclopentadienyl)(methylamine)yttrium as a neutral molecule, in the gas", "ligands": {"Cp": "cyclopentadienyl", "NH2Me": "methylamine"}, "about": "Each species is calculated as one uncharged molecule in vacuum, in its lowest form found, whatever its form in a real solid, liquid or vapour. Molecules are chosen to fill series, and some have never been made.", "series": ["Loss of L from YCp3L as a neutral molecule, in the gas"], "method": {"program": "The DFT code, in Gaussian basis sets, with all electrons and scalar relativity (X2C).", "structures": "Shapes, conformers and spins were searched with the learned potential OrbMol-v2. The lowest few of each spin were then relaxed in PBE0-D3(BJ), which also gave the harmonic vibrations. That used x2c-TZVPPall on C and H, and the energies' basis on other atoms.", "energies": "Single points on those structures, each with a search for lower electronic states, in x2c-TZVPPall (quadruple zeta from K on) with added diffuse functions, and with no counterpoise correction. Open shells are unrestricted, and so is a singlet where that lowers it. Each species has the spin that is lowest in ωB97M-V, which is the main method. ωB97M(2) is a double hybrid.", "CCSD(T)": "On restricted Hartree–Fock orbitals, in x2c-TZVPPall, plus MP2's change on going to x2c-QZVPPall with added diffuse functions. Hf to Hg instead have cc-pwCVTZ-PP and cc-pwCVQZ-PP, with core potentials. The valence is correlated, with any shells just under it, and the rest is frozen. It isn't extrapolated to a complete basis.", "thermal_terms": "An ideal gas at 1 bar, of rigid rotors with PBE0-D3(BJ)'s unscaled harmonic vibrations. The entropy of modes under about 100 cm⁻¹ is damped by Grimme's formula. Only one conformer counts, so entropies and free energies of floppy molecules are rough. All the methods share these terms, and the spin–orbit shift.", "charges_and_bond_orders": "Intrinsic charges and spin populations come from the DFT code's own form of intrinsic atomic orbitals, and bond orders are Wiberg–Mayer indices in similar orbitals.", "spin_orbit_coupling": "Its shift is that of self-consistent two-component PBE0, in a triple-zeta basis with spin–orbit core potentials on heavy atoms. A light degenerate radical has its first-order lowering instead, and a free F, Cl or Br atom has its hydride's shift plus that lowering (an atom's from the DFT code's built-in PBE atom)."}, "check_against_measurements": "This reaction counts as unchecked, as the check had too few cases like it. On 25 measured binding enthalpies of neutral ligands (mostly CO on transition metals, and amines and ethers on group 13), ωB97M-V is off by a mean of 13 kJ/mol (12%), and misses the marks that were set beforehand.", "check_of_the_search": "Of 139 random reactions that were searched again, with 2.5 times the effort and other random starts, 0 of 263 species and 2 of 32 saddles came out over 4 kJ/mol lower. The largest fall in a barrier was 41 kJ/mol (13%). The reaction enthalpies moved by a mean of 0.1 kJ/mol (0.04%). That leaves out 1 whose repeat hadn't ended.", "products_less_reactants": {"enthalpy_at_298_K_kJ_per_mol": {"ωB97M-V": 84.9, "PBE0-D3(BJ)": 79.2, "r²SCAN-D4": 83.1, "ωB97M(2)": 84.1, "CCSD(T)": 85.6}, "agreement": "The 5 values agree on its sign. They span 6 kJ/mol, or 8% of ωB97M-V's.", "its_parts_kJ_per_mol": {"ωB97M-V electronic energy": 92.6, "spin–orbit shift": 0.0, "PBE0-D3(BJ) zero-point energy": -8.3, "heating to 298 K": 0.6}, "PBE0-D3(BJ)_entropy_at_298_K_J_per_mol_K": 153, "ωB97M-V_Gibbs_energy_at_1_bar_kJ_per_mol": {"298 K": 39, "500 K": 8, "700 K": -22}, "D3(BJ)_dispersion's_part_of_PBE0's_value_kJ_per_mol": 22.8}, "the_broken_bond_in_PBE0-D3(BJ)": {"ligand": "NH2Me", "distances_Å": {"Y–N": 2.524}, "bond_order": 0.35, "relaxed_force_constant_N_per_m": 66, "ligand's_intrinsic_charge_e": 0.18, "ligand's_Bader_charge_e": 0.04, "electronic_energy_to_part_the_unrelaxed_fragments_kJ_per_mol": 105, "their_relaxation_afterwards_kJ_per_mol": {"the rest": -17, "the ligand": -1}}, "ceilings_on_the_rate": {"method": "A rough ceiling, as no path was searched: the equilibrium constant, times the rate at which the two products would rejoin if every collision of hard spheres 5 Å across did so, and at most kT/h. A barrier to rejoining, a change of spin or the need to line up makes the real rate lower, perhaps by powers of ten. It's the forward rate alone, in the high-pressure limit, so a small molecule at a reactor's pressure can be far slower, and a surface far faster. The rates aren't checked against measurements, and an error of 10 kJ/mol changes one 8-fold at 300 °C. The methods share their entropies, whose error can be tenfold too, and isn't in the spread.", "200 °C": {"log10_of_the_rate_per_s": {"ωB97M-V": 8.5, "PBE0-D3(BJ)": 9.1, "r²SCAN-D4": 8.7, "ωB97M(2)": 8.6, "CCSD(T)": 8.4}, "spread_across_methods_in_powers_of_ten": 0.7, "in_ωB97M-V": {"set_by": "the products' parting", "ΔH_kJ_per_mol": 83, "log10_of_the_prefactor_of_exp(−ΔH/RT)_per_s": 17.6}}, "300 °C": {"log10_of_the_rate_per_s": {"ωB97M-V": 10.1, "PBE0-D3(BJ)": 10.6, "r²SCAN-D4": 10.2, "ωB97M(2)": 10.1, "CCSD(T)": 10.0}, "spread_across_methods_in_powers_of_ten": 0.6, "in_ωB97M-V": {"set_by": "the products' parting", "ΔH_kJ_per_mol": 81, "log10_of_the_prefactor_of_exp(−ΔH/RT)_per_s": 17.5}}, "400 °C": {"log10_of_the_rate_per_s": {"ωB97M-V": 11.2, "PBE0-D3(BJ)": 11.6, "r²SCAN-D4": 11.3, "ωB97M(2)": 11.2, "CCSD(T)": 11.1}, "spread_across_methods_in_powers_of_ten": 0.5, "in_ωB97M-V": {"set_by": "the products' parting", "ΔH_kJ_per_mol": 80, "log10_of_the_prefactor_of_exp(−ΔH/RT)_per_s": 17.3}}}, "species": [{"species": "YCp3(NH2Me)", "name": "tris(cyclopentadienyl)(methylamine)yttrium", "formula": "C16H20NY", "spin": "singlet", "starts_relaxed": {"by the learned potential": 48, "by DFT, until clearly higher": 1}, "in_PBE0-D3(BJ)": {"bonds_to_the_centre": [{"ligand": "Cp", "count": 1, "binds": "by 5 of its 5 possible donor atoms", "distances_Å": {"Y–C": [2.684, 2.685, 2.694, 2.727, 2.739]}, "sum_of_those_bonds'_orders": 0.95, "ligand's_intrinsic_charge_e": -0.45}, {"ligand": "Cp", "count": 1, "binds": "by 5 of its 5 possible donor atoms", "distances_Å": {"Y–C": [2.676, 2.684, 2.72, 2.732, 2.748]}, "sum_of_those_bonds'_orders": 0.94, "ligand's_intrinsic_charge_e": -0.45}, {"ligand": "Cp", "count": 1, "binds": "by 5 of its 5 possible donor atoms", "distances_Å": {"Y–C": [2.691, 2.695, 2.71, 2.746, 2.752]}, "sum_of_those_bonds'_orders": 0.93, "ligand's_intrinsic_charge_e": -0.46}, {"ligand": "NH2Me", "count": 1, "distances_Å": {"Y–N": 2.524}, "bond_order": 0.35, "relaxed_force_constant_N_per_m": 66, "ligand's_intrinsic_charge_e": 0.18}], "angles_degrees": {"Cp–Y–Cp": [118, 119], "Cp–Y–N": [96, 98, 99]}, "centre's_charge_e": {"intrinsic": 1.18, "Bader": 1.96}, "dipole_moment_D": 3.97, "highest_filled_level_eV": -5.34, "orbital_gap_eV": 4.75, "zero_point_energy_kJ_per_mol": 838.0, "entropy_at_298_K_J_per_mol_K": 572, "strongest_harmonic_infrared_bands_[cm⁻¹,km/mol]": [[779, 139], [790, 372], [798, 170], [988, 149], [3051, 58]], "atoms_Å": "Y 0.000 0.000 0.000; C 1.887 -1.963 -0.143; C 2.549 -0.805 0.332; C 2.583 0.126 -0.717; C 1.919 -0.436 -1.827; C 1.517 -1.740 -1.474; H 1.732 -2.882 0.405; H 2.977 -0.671 1.314; H 3.032 1.106 -0.680; H 1.790 0.032 -2.792; H 0.999 -2.439 -2.110; C 0.122 1.625 2.213; C 1.198 2.016 1.402; C 0.669 2.581 0.224; C -0.737 2.560 0.325; C -1.077 1.959 1.549; H 0.198 1.193 3.200; H 2.244 1.895 1.635; H 1.238 2.995 -0.595; H -1.428 2.941 -0.410; H -2.077 1.807 1.927; C -1.959 0.361 -1.816; C -1.391 -0.892 -2.124; C -1.719 -1.787 -1.094; C -2.516 -1.089 -0.156; C -2.674 0.227 -0.610; H -1.895 1.251 -2.424; H -0.805 -1.117 -3.001; H -1.440 -2.830 -1.045; H -2.976 -1.510 0.728; H -3.232 1.006 -0.115; C 0.618 -1.761 3.030; N -0.396 -1.466 2.016; H 1.042 -0.829 3.400; H 1.424 -2.333 2.577; H 0.218 -2.327 3.875; H -0.750 -2.330 1.622; H -1.194 -1.015 2.449"}}, {"species": "YCp3", "name": "tris(cyclopentadienyl)yttrium", "formula": "C15H15Y", "spin": "singlet", "starts_relaxed": {"by the learned potential": 32, "by DFT, until clearly higher": 1}, "in_PBE0-D3(BJ)": {"bonds_to_the_centre": [{"ligand": "Cp", "count": 3, "binds": "by 5 of its 5 possible donor atoms", "distances_Å": {"Y–C": [2.656, 2.656, 2.673, 2.674, 2.71]}, "sum_of_those_bonds'_orders": 0.99, "ligand's_intrinsic_charge_e": -0.42}], "angles_degrees": {"Cp–Y–Cp": [120]}, "centre's_charge_e": {"intrinsic": 1.26, "Bader": 1.95}, "dipole_moment_D": 0.0, "highest_filled_level_eV": -5.59, "orbital_gap_eV": 4.24, "zero_point_energy_kJ_per_mol": 661.1, "entropy_at_298_K_J_per_mol_K": 484, "strongest_harmonic_infrared_bands_[cm⁻¹,km/mol]": [[229, 22], [281, 79], [793, 476], [804, 174], [1041, 89]], "atoms_Å": "Y 0.000 0.000 0.000; C 0.052 1.535 2.188; C -0.805 2.228 1.315; C -0.048 2.664 0.214; C 1.295 2.279 0.428; C 1.357 1.582 1.646; H -0.228 1.089 3.132; H -1.864 2.375 1.453; H -0.419 3.237 -0.625; H 2.125 2.491 -0.228; H 2.243 1.162 2.096; C -2.144 -0.526 -1.505; C -2.591 0.342 -0.482; C -2.529 -0.355 0.735; C -2.044 -1.657 0.468; C -1.835 -1.766 -0.918; H -2.096 -0.293 -2.560; H -2.926 1.358 -0.619; H -2.809 0.028 1.704; H -1.906 -2.444 1.195; H -1.474 -2.639 -1.436; C 1.263 -2.271 -0.556; C 2.141 -1.571 0.303; C 2.639 -0.459 -0.398; C 2.040 -0.441 -1.670; C 1.200 -1.574 -1.773; H 0.740 -3.185 -0.316; H 2.419 -1.867 1.305; H 3.338 0.268 -0.017; H 2.227 0.284 -2.449; H 0.621 -1.854 -2.639"}}, {"species": "MeNH2", "name": "methylamine", "formula": "CH5N", "smiles": "CN", "spin": "singlet"}], "run_times": ["search over shapes, conformers and spins, with the learned potential OrbMol-v2, 3 runs (7 to 38 atoms): 12 to 456 s each on 4 vCPUs (AMD EPYC, Intel Xeon).", "PBE0-D3(BJ) relaxations and vibrations, in the DFT code, 2 runs (31 to 38 atoms): 228 to 630 s each on 16 vCPUs (AMD EPYC).", "single points in four functionals, with PBE0's charges and bond orders, in the DFT code, 2 runs (31 to 38 atoms): 197 to 402 s each on 16 vCPUs (AMD EPYC).", "PBE0-D3(BJ) relaxations and vibrations, in the DFT code (7 atoms): 18 s on 4 vCPUs (AMD EPYC).", "single points in four functionals, with PBE0's charges and bond orders, in the DFT code (7 atoms): 11 s on 4 vCPUs (AMD EPYC).", "PBE0 single points without and with spin–orbit coupling, in the DFT code, 2 runs (31 to 38 atoms): 23 to 52 s each on 16 vCPUs (AMD EPYC).", "CCSD(T) in a triple-zeta basis, and MP2 in a quadruple-zeta one, in the DFT code, 2 runs (31 to 38 atoms): 110 to 192 s each on one H200.", "PBE0 single points without and with spin–orbit coupling, in the DFT code (7 atoms): 3 s on 4 vCPUs (AMD EPYC).", "CCSD(T) in a triple-zeta basis, and MP2 in a quadruple-zeta one, in the DFT code (7 atoms): 5 s on 4 vCPUs (AMD EPYC).", "PBE0-D3(BJ) single points of the two unrelaxed fragments, in the DFT code (31 atoms): 31 s on 16 vCPUs (AMD EPYC)."]}